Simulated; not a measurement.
{"material": "amorphous Ti₆₈La₃₂ oxide", "family": "amorphous high-κ oxides", "design": {"base": "Ti", "second": "La", "second_percent": 32, "third": null, "third_percent": 0, "fourth": null, "fourth_percent": 0, "nitrogen": 0}, "nominal_atomic_percent": {"La": 11.27, "O": 64.79, "Ti": 23.94}, "method": "One cell of this glass, which learned potentials quenched from the melt and DFT then relaxed. One cell's values scatter about the glass's. Springs kept the hot anions from pairing. So fast a quench leaves more disorder than a real glass has, and the composition may really crystallise or unmix. VASP then calculated the cells in r²SCAN+rVV10 at one k-point, without spin. A cell counts as relaxed if no force is over 0.15 eV/Å. A learned potential proposes how the ions follow a strain or a field, and directions in which it slides are pinned. That can leave one cell's modulus a fifth too high. The moduli are Voigt's averages, an upper bound. Neighbours are counted within 1.32 times the cation's usual distance to its three nearest anions, and their means are over the cations. The mean bond length averages each kind of bond's median. The formation energy is from the elements' crystals and molecules, whose runs had their own cutoff and k-meshes, with no correction. The electrons' responses are plain r²SCAN's. The spectrum is of independent electrons on a finer mesh, with the empty bands raised by HSE06's shift. Tauc's line is fitted where α is 30,000 to 200,000 per cm, and no gap is given where it ends well below the cells' lowest transitions. The index is at 633 nm, from ε∞ in a finite field, with that spectrum's dispersion.", "check_against_measurements": {"summary": "Against measurements on dense films and bulk glasses of oxides and oxynitrides, this method's mean error, and its root-mean-square error in a change, were: density 1% low and 5% (45 cases); Young's modulus 18% low and 21% (29 cases); index 1% high and 3% (34 cases); dielectric constant κ 3% low and 37% (76 cases); Tauc gap 13% low and 23% (31 cases, and 1 with no value). Over amorphous materials of all sorts, they were 1% high and 2% for 50 bond lengths, and 1% high and 13% for 53 coordination numbers. No formation energy or thermal conductivity was compared.", "properties": {"density": {"bar": "met", "least_change_taken_as_resolved": "12%"}, "Young's modulus": {"bar": "missed, with an error in a change of 21% (23% among films), against a bar of 11% and 64% for predicting no change", "least_change_taken_as_resolved": "26%"}, "refractive index": {"bar": "missed, with an error in a change of 4.1% among films, against a bar of 3.5% and 19% for predicting no change", "least_change_taken_as_resolved": "7%"}, "dielectric constant κ": {"bar": "missed, with an error in a change of 37% (45% among films), against a bar of 15% and 90% for predicting no change", "least_change_taken_as_resolved": "57%"}, "Tauc gap": {"bar": "missed, with an error in a change of 23%, against a bar of 9% and 39% for predicting no change", "least_change_taken_as_resolved": "26%"}, "mean bond length": {"bar": "missed, with an error in a change of 2.7% among films, against a bar of 2% and 22% for predicting no change", "least_change_taken_as_resolved": "4%"}, "mean coordination number": {"bar": "missed, with an error in a change of 13% (15% among films), against a bar of 10% and 69% for predicting no change", "least_change_taken_as_resolved": "17%"}}}, "known_limit": "In the comparison with measurements, five of nine films with much La or Zr had a calculated κ of 1.6 to 1.8 times the measured one, though two of LaLuO₃ had a third too little. So a rise in κ that comes from adding either may not be real.", "atoms_in_the_cell": {"La": 12, "O": 66, "Ti": 24}, "density_g_per_cm3": 5.063, "youngs_modulus_gpa": 108.583, "mean_coordination": 6.639, "mean_bond_length_angstrom": 2.212, "formation_energy_ev_per_atom": -3.528, "static_dielectric_constant": 29.54, "refractive_index": 2.286, "tauc_gap_ev": 4.251, "bulk_modulus_gpa": 102.096, "shear_modulus_gpa": 41.044, "electronic_dielectric_constant": 4.974, "hse06_gap_between_levels_at_gamma_ev": 4.111, "failures": [], "structure_from_the_learned_potential": {"cubic_cell_side_angstrom": 10.844, "positions_angstrom": {"La": [[1.757, 6.272, 1.143], [3.149, 2.54, 0.144], [5.759, 5.703, 5.981], [1.443, 10.475, 2.921], [5.411, 10.43, 8.023], [2.355, 5.675, 4.893], [7.221, 2.808, 9.971], [1.185, 10.503, 6.878], [7.612, 10.593, 4.625], [7.385, 7.068, 9.958], [1.274, 3.475, 7.804], [3.786, 2.15, 4.554]], "O": [[4.211, 6.428, 7.777], [2.363, 8.791, 0.968], [1.053, 8.523, 8.528], [3.03, 9.545, 9.458], [6.734, 6.028, 1.621], [10.396, 8.859, 6.445], [7.418, 0.595, 8.979], [5.471, 8.342, 9.451], [3.34, 9.143, 7.0], [1.577, 1.562, 9.473], [8.189, 4.477, 5.797], [10.826, 8.526, 2.709], [0.298, 1.754, 6.55], [5.626, 0.866, 3.519], [8.677, 5.837, 3.406], [9.016, 1.4, 0.256], [0.277, 6.345, 4.116], [7.725, 3.521, 1.59], [7.08, 7.059, 7.289], [5.464, 9.755, 5.606], [8.511, 1.731, 5.692], [8.448, 9.574, 10.656], [4.893, 10.117, 0.444], [10.393, 0.082, 4.55], [8.738, 7.272, 1.307], [3.502, 3.928, 8.751], [0.184, 7.77, 0.009], [0.269, 10.385, 0.498], [3.379, 0.936, 2.059], [5.774, 5.189, 10.073], [4.02, 7.432, 4.846], [3.567, 4.893, 0.426], [10.077, 2.946, 9.395], [6.35, 8.822, 2.62], [4.483, 7.281, 1.247], [10.452, 5.666, 8.668], [8.584, 8.356, 4.62], [8.66, 9.722, 2.34], [9.115, 8.121, 8.5], [6.425, 6.913, 4.116], [9.737, 6.631, 6.2], [3.926, 9.315, 3.136], [5.121, 3.301, 1.774], [5.672, 1.613, 6.372], [8.476, 5.036, 10.492], [1.668, 6.632, 7.082], [1.899, 4.366, 2.749], [1.538, 8.701, 4.795], [3.878, 4.101, 5.933], [4.977, 1.825, 9.186], [10.308, 0.085, 8.839], [2.829, 0.07, 4.942], [2.948, 6.99, 9.871], [8.151, 1.285, 2.872], [10.399, 4.784, 1.342], [3.097, 1.82, 7.038], [0.78, 2.162, 1.066], [6.369, 3.715, 7.553], [6.324, 3.264, 4.332], [6.409, 1.096, 1.069], [7.798, 9.804, 7.065], [0.403, 4.344, 5.797], [9.9, 3.442, 3.759], [1.297, 4.497, 10.273], [1.149, 2.006, 3.778], [4.307, 5.649, 3.093]], "Ti": [[8.04, 0.257, 1.193], [6.682, 2.397, 2.679], [0.494, 3.302, 2.533], [10.709, 8.063, 4.653], [7.16, 2.89, 5.98], [5.085, 5.128, 1.52], [4.121, 5.485, 9.442], [8.7, 10.17, 8.836], [9.829, 8.739, 1.169], [10.843, 1.346, 10.325], [10.782, 7.187, 7.741], [9.752, 5.04, 4.98], [1.348, 9.197, 10.378], [8.501, 5.147, 1.694], [4.933, 7.576, 3.12], [4.162, 8.584, 10.732], [8.392, 8.07, 6.671], [10.334, 4.58, 10.177], [2.856, 7.722, 8.085], [10.383, 1.829, 4.937], [7.771, 7.62, 3.046], [4.82, 10.7, 2.157], [4.576, 2.711, 7.606], [3.808, 9.325, 5.161]]}}, "structure_relaxed_by_dft": {"cubic_cell_side_angstrom": 10.829, "positions_angstrom": {"La": [[1.741, 6.255, 1.18], [3.126, 2.571, 0.157], [5.755, 5.69, 5.956], [1.451, 10.461, 2.897], [5.351, 10.451, 8.024], [2.351, 5.695, 4.869], [7.183, 2.805, 9.96], [1.175, 10.511, 6.887], [7.558, 10.569, 4.625], [7.425, 7.029, 9.885], [1.263, 3.511, 7.772], [3.74, 2.137, 4.558]], "O": [[4.236, 6.437, 7.774], [2.368, 8.767, 0.978], [1.053, 8.5, 8.51], [3.044, 9.504, 9.433], [6.742, 6.047, 1.634], [10.416, 8.805, 6.413], [7.375, 0.596, 8.974], [5.511, 8.335, 9.458], [3.31, 9.139, 6.994], [1.585, 1.536, 9.451], [8.201, 4.452, 5.821], [10.811, 8.537, 2.692], [0.29, 1.774, 6.534], [5.607, 0.892, 3.521], [8.662, 5.825, 3.425], [8.994, 1.389, 0.252], [0.286, 6.334, 4.058], [7.711, 3.524, 1.614], [7.104, 7.026, 7.257], [5.416, 9.785, 5.615], [8.483, 1.706, 5.671], [8.432, 9.534, 10.632], [4.856, 10.143, 0.426], [10.398, 0.044, 4.576], [8.758, 7.242, 1.312], [3.478, 3.942, 8.743], [0.186, 7.738, 0.004], [0.265, 10.345, 0.482], [3.372, 0.961, 2.063], [5.781, 5.169, 10.069], [4.044, 7.426, 4.858], [3.58, 4.919, 0.434], [10.092, 2.932, 9.385], [6.339, 8.85, 2.636], [4.5, 7.29, 1.255], [10.418, 5.634, 8.644], [8.56, 8.346, 4.615], [8.637, 9.689, 2.333], [9.12, 8.114, 8.47], [6.414, 6.913, 4.09], [9.735, 6.597, 6.175], [3.923, 9.327, 3.142], [5.112, 3.309, 1.775], [5.666, 1.625, 6.372], [8.479, 5.007, 10.495], [1.677, 6.582, 7.097], [1.926, 4.312, 2.741], [1.592, 8.62, 4.75], [3.83, 4.091, 5.937], [4.952, 1.864, 9.193], [10.268, 0.082, 8.818], [2.777, 0.063, 4.949], [2.962, 6.993, 9.867], [8.129, 1.283, 2.863], [10.399, 4.773, 1.355], [3.1, 1.785, 7.038], [0.769, 2.125, 1.064], [6.326, 3.731, 7.541], [6.322, 3.287, 4.342], [6.386, 1.104, 1.083], [7.789, 9.785, 7.049], [0.428, 4.354, 5.756], [9.879, 3.418, 3.746], [1.311, 4.499, 10.284], [1.136, 1.978, 3.77], [4.282, 5.663, 3.093]], "Ti": [[8.015, 0.267, 1.209], [6.648, 2.415, 2.685], [0.496, 3.274, 2.533], [10.725, 8.054, 4.604], [7.146, 2.879, 5.981], [5.09, 5.144, 1.529], [4.133, 5.487, 9.43], [8.657, 10.15, 8.82], [9.807, 8.743, 1.141], [0.003, 1.339, 10.295], [10.779, 7.164, 7.715], [9.733, 5.031, 4.963], [1.355, 9.153, 10.368], [8.509, 5.139, 1.706], [4.924, 7.585, 3.126], [4.186, 8.576, 10.716], [8.403, 8.061, 6.642], [10.328, 4.569, 10.167], [2.856, 7.708, 8.08], [10.354, 1.8, 4.925], [7.758, 7.629, 3.012], [4.813, 10.707, 2.147], [4.551, 2.733, 7.6], [3.771, 9.313, 5.161]]}}, "run_times": ["melt and quench on the learned potential PET-MAD-S 1.6 (with VASP's single points, to correct its pressure), 6 runs (97 to 102 atoms): 6,813 to 9,211 s each on 4 vCPUs (AMD EPYC).", "r²SCAN+rVV10 relaxation in VASP, 6 runs (97 to 102 atoms): 505 to 2,739 s each on 16 vCPUs (AMD EPYC).", "r²SCAN response to a field in VASP, 4 runs (97 to 102 atoms): 2,277 to 3,523 s each on 16 vCPUs (AMD EPYC).", "r²SCAN+rVV10 force constants in VASP, 4 runs (97 to 102 atoms): 957 to 1,556 s each on 16 vCPUs (AMD EPYC, Intel Xeon).", "r²SCAN+rVV10 elastic constants in VASP, 6 runs (97 to 102 atoms): 1,288 to 3,005 s each on 16 vCPUs (AMD EPYC, Intel Xeon).", "HSE06 levels in VASP, 4 runs (97 to 102 atoms): 398 to 640 s each on 16 vCPUs (AMD EPYC).", "r²SCAN optical spectrum in VASP, 4 runs (97 to 102 atoms): 804 to 2,022 s each on 16 vCPUs (AMD EPYC, Intel Xeon)."]}